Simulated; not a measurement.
{"film": "amorphous In–Ga oxide (In:Ga = 2:1)", "defect": "one added H", "method": "Plane-wave PAW DFT in VASP 6.6.1, with the potentials In_d, Ga_d_GW, Zn, O and H, at 450 eV, in a periodic amorphous cell of about 72 metal atoms, made self-consistent at the one k-point (¼, ¼, ¼). Each run begins with a rough one in PBEsol, which in a charged cell gives a BRMIX warning, as it starts from neutral atoms. Every run is a single point at a structure that r²SCAN relaxed in our DFT code, in a cell that a learned potential had quenched. A defect's structure is a minimum from a search about one site. It needn't be the lowest there, nor its charge the stable one. The cell has one defect for about 100 O, and a uniform background cancels any charge. Its O are matched to the perfect film's by the least movement, which also names any vacant site, and a distance from the defect is from the nearest of that site and its H. r²SCAN and LAK are meta-GGAs, and HSE06 is a screened hybrid. A quadrupole coupling, as NMR sees it, is C_Q = eQV_zz/h, where V_zz is the largest principal value in size of the electric field gradient at the nucleus, with the atoms at rest and no spin. η is that tensor's asymmetry, from 0 to 1, and near 1 the sign of C_Q means little. Q is 2.85783 for ²H, −25.58 for ¹⁷O, 772 for ¹¹⁵In, 107 for ⁷¹Ga and 122 for ⁶⁷Zn, in mb (Pyykkö, Mol. Phys. 116, 1328, 2018), the last good to 8%. The cores are frozen, so their polarisation is left out. The atoms described are any H, any hydroxyl's O, the nearest metal to any H on metal and, where electrons are trapped, the nearby metal or pair of metals whose spheres gain most s electrons in r²SCAN. Beside an H, those must also match the metals that hold the electrons in our DFT code. If that leaves no O or no metal, the most changed one is added, which is that within 4 Å whose 1s level the defect moves most, up or down. In, Ga and Zn count as bonded to O within 2.65, 2.35 and 2.5 Å, and to H within 2.45, 2.2 and 2.25, and H to O within 1.3.", "film's_making": "The film is modelled by 8 cubic, periodic and stoichiometric cells of 180 atoms, with no surface and no hydrogen of their own. A learned potential cooled each from a melt, at 10 K/ps from 1,900 to 700 K, at no pressure. r²SCAN relaxed the cells to zero pressure, though a cube keeps a shear stress of about 1 GPa, and aged them: it put a vacancy (neutral, and +2) or a proton at each O, or a hydride beside each metal atom, relaxed, undid that and relaxed again, and kept any form that was over 0.04 eV lower with no O–O or metal–metal bond. A wider search can still find lower ones. A sputtered or ALD film isn't made so, and its structure may differ.", "known_errors": "Against PySCF's r²SCAN with all electrons in 11 small molecules, the gradients at In, Ga and Zn were on average 10 to 12% too small with the usual potentials, and 2 to 4% with semicore ones, which free the next s and p shells. With either they were about 4% too small at O, and 3% too large at H. In four cells of amorphous InGaZnO₄, semicore potentials raised In's by 10%, Ga's by 9% and Zn's by 4%. No value here is corrected for that. In five defects' cells with the usual potentials, a cutoff of 600 eV or four k-points moved an element's in r²SCAN by under 1% on average. No larger cell was tried, and no second code has repeated a film.", "lab_check": "Against seven measured couplings of Zn, Ga and O in crystalline oxides and hydroxides, r²SCAN's median miss was 20%, which misses our bar of 15%, LAK's 20% and HSE06's 18%. r²SCAN's were 20 to 26% too small at three Ga, 43% at the one Zn, and up to 17% too large at three O. With semicore potentials, which we tried afterwards, its median miss was 18%. We found none at In or H, or in a film.", "series": "Quadrupole couplings: added H atoms in amorphous In–Ga oxide (In:Ga = 2:1)", "cell": {"name": "cell 1, site 159", "atoms_with_no_defect": "In48 Ga24 O108", "side_Å": 13.25, "film's_density_g/cm³": 6.44}, "charge": "−1", "hydrogen_is": "H on metal", "atoms_within_4_Å_of_the_defect_or_described_below,_by_their_numbers_in_this_cell,_xyz_in_Å": "H 180: 0.00 0.00 0.00; Ga 70: 1.30 0.80 0.19; O 154: -1.48 1.94 -0.34; O 159: -1.32 0.10 2.16; O 153: 2.36 0.17 -1.15; Ga 53: -2.20 0.51 -1.36; O 176: -2.46 -1.01 -0.40; O 133: 1.95 0.24 1.86; O 80: 0.33 -2.23 -1.58; Ga 50: -1.74 1.75 1.46; O 116: -0.89 0.42 -2.72; In 40: 0.99 -0.63 -2.68; O 147: 1.29 2.65 0.39; In 23: -2.27 -1.71 1.62; O 139: -0.47 -2.89 1.50; In 17: 0.28 -0.14 3.36; In 20: -0.11 3.28 -1.28; O 132: 2.45 -2.88 0.41; In 4: 2.96 -1.60 1.98; O 126: 1.46 2.72 -2.46", "about_this_form": ["This form came from a search for H on metal, which usually isn't the lowest at this charge: in r²SCAN a hydroxyl beside a metal–metal bond is often lower.", "The film doesn't go back once this defect is undone, so its changes include a lasting rearrangement."], "nuclei": [{"nucleus": "²H of atom 180", "is": "an H on metal", "neighbours_(and_how_many_O_each_metal_has)": "Ga at 1.54 Å (3 O); nearest O at 2.46 and 2.53 Å", "C_Q_MHz": {"r²SCAN": 0.08, "LAK": 0.083, "HSE06": 0.081}, "η": {"r²SCAN": 0.04, "LAK": 0.04, "HSE06": 0.04}}, {"nucleus": "¹⁷O of atom 80", "is": "the most changed O within 4 Å", "neighbours_(and_how_many_O_each_metal_has)": "Ga at 1.88 Å (5 O), In at 2.05 Å (6 O), In at 2.18 Å (6 O)", "from_the_defect_Å": 2.75, "in_the_perfect_film": "Ga at 1.84 Å (4 O), In at 2.10 Å (6 O), In at 2.15 Å (5 O)", "moved_from_there_Å": 0.3, "in_the_perfect_film_in_r²SCAN": {"C_Q_MHz": 3.49, "η": 0.59}, "C_Q_MHz": {"r²SCAN": 3.88, "LAK": 3.66, "HSE06": 3.97}, "η": {"r²SCAN": 0.57, "LAK": 0.58, "HSE06": 0.56}}, {"nucleus": "⁷¹Ga of atom 70", "is": "the nearest metal to an H on metal", "neighbours": "O at 1.83, 1.87 and 1.88 Å; H at 1.54 Å; nearest metal In at 3.22 Å", "from_the_defect_Å": 1.54, "in_the_perfect_film": "O at 1.81, 1.86, 1.87 and 1.88 Å; nearest metal Ga at 3.08 Å", "moved_from_there_Å": 0.36, "in_the_perfect_film_in_r²SCAN": {"C_Q_MHz": 25.7, "η": 0.33}, "C_Q_MHz": {"r²SCAN": -22.5, "LAK": -22.5, "HSE06": -23.1}, "η": {"r²SCAN": 0.9, "LAK": 0.89, "HSE06": 0.9}}], "other_atoms_within_4_Å": {"columns": "the atom (and its neighbours), its distance from the defect in Å, C_Q in MHz in the perfect film in r²SCAN, the same here in r²SCAN, LAK and HSE06, and η here in r²SCAN", "rows": ["O 154 (InGa2) 2.46 5.54 5.82 5.53 6.00 0.27", "O 159 (In2Ga) 2.53 5.43 5.84 5.47 6.06 0.34", "O 153 (In2Ga) 2.63 4.95 3.21 2.93 3.39 0.33", "Ga 53 (4 O) 2.63 16.9 13.3 13.3 13.8 0.52", "O 176 (In2Ga) 2.69 5.96 5.78 5.32 6.06 0.43", "O 133 (In3Ga) 2.71 -2.93 1.98 1.89 2.06 0.44", "Ga 50 (4 O) 2.86 -9.3 14.1 14.1 -14.7 1.00", "O 116 (InGa2) 2.89 6.02 6.01 5.67 6.22 0.28", "In 40 (6 O) 2.92 -243 -304 -302 -322 0.52", "O 147 (InGa2, was In2Ga2) 2.98 4.22 -3.81 -3.64 -3.95 0.86", "In 23 (6 O) 3.28 113 116 115 123 0.61", "O 139 (In3) 3.29 3.32 3.73 3.46 3.90 0.23", "In 17 (5 O) 3.37 121 -138 -138 -146 0.93", "In 20 (5 O, was 4 O) 3.53 -376 -270 -269 -286 0.47", "O 132 (InGa2) 3.81 5.87 5.67 5.37 5.87 0.83", "In 4 (5 O) 3.90 -223 247 242 261 0.91", "O 126 (In3) 3.95 5.52 5.06 4.66 5.36 0.88"]}, "run_times": ["r²SCAN ground state, with core levels and field gradients, in VASP, 2 runs (180 to 181 atoms): 842 to 1,201 s each on 16 vCPUs (AMD EPYC).", "LAK ground state, with core levels and field gradients, in VASP (181 atoms): 1,033 s on 16 vCPUs (AMD EPYC).", "HSE06 ground state, with core levels and field gradients, in VASP (181 atoms): 3,404 s on 16 vCPUs (AMD EPYC)."]}